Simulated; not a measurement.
{"subject": "Segregation of S in place of Sc to the coincidence interface of Al3Sc(111) with Ti(0001)", "series": ["Guests in place of Sc at the coincidence interface of Al3Sc(111) with Ti(0001), in which the guest changes", "S in place of Sc at the interfaces of Al3Sc (L12), in which the other material or the faces that meet changes"], "method": "Plane-wave PAW r²SCAN, at a cutoff of 360 eV, with no spin–orbit coupling, zero-point energy or entropy. The periodic cell has 120 sites and one guest for every 0.87 nm² of the interface, 10.0 Å from its images. Its size is fixed, and its second interface, whose atoms are held, is 14.2 Å away across the Al3Sc. The learned potential PET-MAD proposed forms at the interface from 20 starts. r²SCAN relaxed 1 of those forms, mostly the likeliest to be lowest. The perfect crystal, in a cell of 108 sites, was searched likewise. Throughout, the perfect crystal included, the guest replaces one Sc atom. It may prefer another sort of site, which isn't compared here. A guest beside a vacancy wasn't tried, and a large one may lie lower there. Nor was it tried on the sites of the Ti or inside that, where it may lie lower. Relaxations ran to 0.015 eV/Å, looser than the program's default, on 4 k-points with a Gaussian smearing of 0.25 eV. Each energy is a single point on 27 k-points, at a smearing of 0.15 eV, with a search for lower electronic states, extrapolated to no smearing. In those the program solves a few k-points and interpolates to the rest, which isn't its default, and the search's trials take a coarser mesh. The other cells' meshes are about as dense. The other methods are such single points on r²SCAN's lowest structures, scaled to their own volume of Al3Sc: PBEsol (330 eV, lengths × 0.9961) and RPBE (330 eV, lengths × 1.0128). Neighbours are an element's atoms up to 1.25 times as far as its nearest. A Bader charge is left out where the program warned that the basins are ill-defined. A segregation energy is a form's energy less that of the guest's lowest form in the perfect crystal, so a negative one means that the interface binds it. Whether the guest would dissolve or precipitate isn't tested.", "known_errors": "In our tests on 6 cases at interfaces, twice the area moved the lowest segregation energy by 0.04 eV on average (8% of the mean size, and at most 0.11 eV), and the change in the work of separation by 0.07 eV on average (8% of the mean size, and at most 0.18 eV). Harder searches on other potentials found a form over 0.05 eV lower, in the bulk or at the interface, in none of 20 random cases, and on the faces in 4 of 20. None of those tests had a compound wire or SiO2. ", "lab_check": "Too few measurements could be compared to pass or fail our segregation energies at interfaces. Against the only one, a loosely measured enthalpy at Al's interface with Al₂O₃, r²SCAN bound the guest too weakly, by 57% of the measured size.", "clean_interface": {"method": "r²SCAN", "surface_cells_of_wire_and_partner": [1, 4], "angle_between_their_shortest_lattice_vectors_deg": 0.0, "wire_strain_percent": 0, "partner_principal_strains_percent": [-1.6, -1.6], "wire_thickness_A": 14.2, "partner_thickness_A": 9.5, "wire_atoms_in_a_full_layer": 12, "wire_atoms_added_at_the_interface": 0, "wires_outer_layers": [{"atoms": 12, "spacing_from_the_partners_first_layer_A": 2.37}], "pairs_across_the_interface": {"Al-Ti": {"shortest_A": 2.79, "within_3.37_A": {"pairs_per_nm2": 31.1, "mean_A": 2.86}}, "Sc-Ti": {"shortest_A": 3.02, "within_3.96_A": {"pairs_per_nm2": 10.4, "mean_A": 3.02}}}, "work_of_separation_J_m2": 3.39, "work_of_parting_one_layer_within_the_wire_J_m2": 2.6, "found_by": "learned potentials' searches over translations and the number of the wire's formula units, with the lowest forms relaxed in r²SCAN. The orientation and termination were chosen, and the interface was kept sharp."}, "in_the_perfect_crystal": [{"form": "in place of Sc", "r²SCAN": {"site_without_the_guest": {"neighbours": "12 Al at a mean 2.89 Å", "Voronoi_volume_A3": 17.1}, "guest_off_that_site_A": 1.25, "guest_to_neighbours_A": {"Al": [2.34, 2.35, 2.35, 2.35], "Sc": [2.81]}, "guest_Voronoi_volume_A3": 16.5, "largest_move_of_the_host_A": 0.17, "guest_Bader_charge_e": -2.08, "guest_Hirshfeld_moment_muB": 0.0}, "PBEsol": {"guest_Hirshfeld_moment_muB": 0.0}, "RPBE": {"guest_Hirshfeld_moment_muB": 0.0}}], "at_the_interface": [{"form": "in place of Sc, 0.5 Å from the plane", "such_places_per_nm2": 3.46, "r²SCAN": {"site_without_the_guest": {"neighbours": "9 Al at a mean 2.87 Å and 3 Ti at a mean 3.02 Å", "Voronoi_volume_A3": 17.4}, "guest_off_that_site_A": 0.81, "guest_to_neighbours_A": {"Ti": [2.41, 2.41, 2.41], "Al": [2.94, 2.94, 2.94, 2.95, 2.95, 2.95, 3.41, 3.41, 3.42]}, "guest_Voronoi_volume_A3": 16.5, "largest_move_of_the_host_A": 0.11, "guest_Hirshfeld_moment_muB": 0.0, "segregation_energy_eV": -2.55}, "PBEsol": {"guest_Hirshfeld_moment_muB": 0.0}, "RPBE": {"guest_Hirshfeld_moment_muB": 0.0}}], "lowest_form": {"segregation_energy_eV": {"r²SCAN": -2.55, "PBEsol": -2.56, "RPBE": -2.31}, "agreement": "The methods agree on the sign. In r²SCAN, PBEsol and RPBE the interface binds the guest. They span 0.25 eV, or 10% of the largest."}, "cohesion": {"method": "The cell is parted between its two materials by 13 Å of vacuum, with a dipole correction, and relaxed. The change in the work of separation is the guest's energy on the faces less that in its lowest form at the interface (Rice and Wang's measure), so a positive one strengthens it and a negative one embrittles it. This is ideal brittle parting, with no plasticity, and it matters only as far as the guest gathers there. r²SCAN relaxed 5 forms on the faces, all but one from the potential. The two materials stay joined at the cell's second interface.", "lab_check": "This sort missed its lab check, of the sign of a guest's effect on adhesion. With the guest in the lowest form that counted on either face, r²SCAN (in some cases r²SCAN+rVV10) had the right sign in 12 of 13 cases where it lowers a measured adhesion, and in 6 of 11 where it raises one (3 of 11 before we found values on oxides' faces unsound, and stopped counting them). With the guest kept on the wire's face those were 9 of 13 and 9 of 11. Most of the measurements are loose, and a bare face can be far more reactive than a real one.", "doubts": ["Some of these results are doubtful; see the notes after them."], "with_the_guest_on_the_face_of_the_wire": {"form": "0.8 Å beyond the outermost plane of the face of Al3Sc, with one Sc site left empty 3.6 Å away", "r²SCAN": {"site_without_the_guest": {"neighbours": "9 Al at a mean 2.88 Å"}, "guest_off_that_site_A": 3.61, "guest_to_neighbours_A": {"Al": [2.35, 2.36, 2.36], "Sc": [3.15, 3.33, 3.33]}, "largest_move_of_the_host_A": 0.64, "guest_Bader_charge_e": -1.7, "guest_Hirshfeld_moment_muB": 0.0, "change_in_work_function_eV": -0.21, "segregation_energy_eV": -2.18}, "PBEsol": {"guest_Hirshfeld_moment_muB": 0.0}, "RPBE": {"guest_Hirshfeld_moment_muB": 0.0}, "change_in_work_of_separation_eV_per_guest": {"r²SCAN": 0.37, "PBEsol": 0.81, "RPBE": 0.48}, "at_this_coverage": {"r²SCAN": {"J_m2": 0.07, "percent_of_the_clean_work": 2.0}}, "agreement": "The methods agree on the sign. In r²SCAN, PBEsol and RPBE it raises the work of this parting, which isn't the easiest. They span 0.44 eV, or 54% of the largest."}, "with_the_guest_on_the_face_of_the_other_material": {"form": "1.6 Å beyond the outermost plane of the face of Ti, with one Sc site left empty on the other face", "r²SCAN": {"site_without_the_guest": {"neighbours": "9 Al at a mean 2.88 Å"}, "guest_to_neighbours_A": {"Ti": [2.36, 2.36, 2.75, 2.77]}, "largest_move_of_the_host_A": 0.31, "guest_Hirshfeld_moment_muB": 0.09, "change_in_work_function_eV": 0.22, "segregation_energy_eV": -3.67}, "PBEsol": {"guest_Hirshfeld_moment_muB": 0.01}, "RPBE": {"guest_Hirshfeld_moment_muB": 0.06}, "change_in_work_of_separation_eV_per_guest": {"r²SCAN": -1.12, "PBEsol": -0.87, "RPBE": -0.99}, "at_this_coverage": {"r²SCAN": {"J_m2": -0.21, "percent_of_the_clean_work": -6.1}}, "agreement": "The methods agree on the sign. In r²SCAN, PBEsol and RPBE it lowers the work of separation of the interface. They span 0.25 eV, or 22% of the largest."}, "notes_on_the_results": {"doubts": ["In r²SCAN, PBEsol and RPBE, on the faces, the cell without the guest is magnetic, and the guest can change its moments.", "The clean Al3Sc parts more easily within itself, so this isn't where the joint would break, and its own atoms may also gain by staying on the other face."]}}, "structure": {"about": "The lowest form at the interface, relaxed in r²SCAN, in Å, from the guest outwards. The interface is normal to z.", "cell": [[8.669, 5.005, 0.0], [-8.669, 5.005, 0.0], [-2.89, 1.668, 23.633]], "atoms": "S 0.00 0.00 0.00; Ti 0.00 1.71 1.69; Ti 1.48 -0.87 1.69; Ti -1.49 -0.87 1.69; Al 1.42 2.47 -0.71; Al 2.85 -0.01 -0.71; Al -1.43 2.47 -0.71; Al -2.86 -0.01 -0.71; Al 1.43 -2.48 -0.71; Al -1.44 -2.48 -0.71; Al -0.01 1.63 -2.99; Al 1.41 -0.83 -2.99; Al -1.42 -0.82 -3.00; Ti 2.97 1.71 1.52; Ti -2.98 1.71 1.52; Ti -0.01 -3.45 1.52; Ti 1.48 0.85 3.88; Ti -1.49 0.85 3.88; Ti 0.00 -1.72 3.88; Sc 2.90 1.67 -3.11; Sc -2.91 1.67 -3.11; Sc 0.00 -3.37 -3.11; Ti 1.44 4.11 1.67; Ti -1.45 4.11 1.67; Ti 4.28 -0.82 1.67; Ti -4.29 -0.82 1.67; Ti -2.85 -3.32 1.67; Al 0.00 4.89 -0.70; Al 4.24 -2.46 -0.70; Al -4.25 -2.46 -0.70; Ti 0.00 3.33 4.02; Ti 2.89 -1.68 4.02; Ti -2.89 -1.67 4.02; Al 1.43 4.13 -3.09; Al 4.30 -0.84 -3.09; Al 2.87 -3.32 -3.09; Al -4.31 -0.84 -3.09; Al -2.88 -3.32 -3.09; Al 1.44 0.83 -5.45; Al -1.45 0.83 -5.45; Al -0.01 -1.68 -5.45; Sc 5.78 -0.01 -0.81; Sc -5.78 -0.01 -0.81; Ti 2.89 3.31 3.92; Ti 4.32 0.84 3.92; Ti -2.90 3.31 3.92; Ti -4.33 0.84 3.92; Ti -1.44 -4.17 3.92; Ti -5.83 1.69 1.67; Sc -0.01 3.33 -5.45; Sc 2.88 -1.68 -5.45; Sc -2.89 -1.68 -5.45; Ti -0.01 1.69 6.38; Ti 1.46 -0.86 6.38; Ti -1.48 -0.86 6.38; Al 2.88 3.32 -5.48; Al 4.33 0.83 -5.48; Al -4.34 0.83 -5.48; Al 1.44 -4.18 -5.48; Ti 2.88 1.65 6.28; Ti -2.89 1.65 6.28; Ti -0.01 -3.34 6.28; Ti 1.41 4.15 6.39; Ti -1.43 4.15 6.39; Ti 4.31 -0.86 6.39; Ti -4.32 -0.86 6.39; Ti -2.90 -3.32 6.39; Sc -0.01 -0.01 -7.84; Al 7.23 -0.87 -3.09; Al 5.77 -1.68 -5.48; Ti -7.24 0.83 3.92; Al 1.44 2.49 -7.83; Al 2.88 -0.01 -7.83; Al -1.45 2.49 -7.83; Al 1.43 -2.51 -7.83; Al -2.90 -0.01 -7.83; Al -1.45 -2.51 -7.83; Ti 1.45 0.83 8.61; Ti -1.46 0.83 8.61; Ti -0.01 -1.69 8.61; Ti -5.78 1.69 6.39; Al 7.22 0.83 -5.48; Al 4.33 2.49 -7.83; Al 4.33 -2.51 -7.83; Ti -0.01 3.33 8.81; Ti 2.88 -1.68 8.81; Ti -2.90 -1.68 8.81; Ti 2.88 3.31 8.61; Ti 4.32 0.83 8.61; Ti -2.90 3.31 8.61; Ti -4.33 0.83 8.61; Sc 5.77 -0.01 -7.86; Sc -5.79 -0.01 -7.86; Al -0.01 1.64 -10.22; Al 1.42 -0.83 -10.22; Al -1.44 -0.83 -10.22; Sc 2.88 1.66 -10.20; Sc -2.90 1.66 -10.20; Sc -0.01 -3.35 -10.20; Sc -0.01 -0.01 11.12; Al 4.34 -0.83 -10.23; Al 2.88 -3.37 -10.23; Al -4.36 -0.83 -10.23; Ti 7.23 0.83 8.61; Ti -7.24 0.83 8.61; Al 1.48 2.47 11.00; Al 2.88 0.04 11.00; Al -1.50 2.47 11.00; Al 1.39 -2.54 11.00; Al -2.90 0.04 11.00; Al -1.41 -2.54 11.00; Al 8.66 -0.01 -7.83; Al 5.77 1.64 -10.23; Al 4.28 2.47 11.00; Al -4.30 2.47 11.00; Sc 5.77 -0.01 11.12; Sc -5.79 -0.01 11.12; Al 7.20 -0.83 -10.23; Al -7.22 -0.83 -10.23; Al -8.68 0.04 11.00"}, "run_times": ["relaxations with the learned potential PET-MAD, which propose the guest's sites, 3 runs (108 to 120 atoms): 108 to 122 s each on 16 vCPUs (AMD EPYC, Intel Xeon).", "r²SCAN relaxation, 13 runs (108 to 120 atoms): 44 to 1,412 s each on 8 vCPUs (AMD EPYC, AMD EPYC 9755, Intel Xeon).", "r²SCAN single point, with a search for lower electronic states, in the DFT code, 4 runs (108 to 120 atoms): 219 to 1,089 s each on 8 vCPUs (AMD EPYC, Intel Xeon).", "PBEsol stresses of the perfect crystal, for its lattice, in the DFT code (4 atoms): 5 s on 16 vCPUs (AMD EPYC).", "PBEsol single point, with a search for lower electronic states, in the DFT code, 4 runs (108 to 120 atoms): 105 to 501 s each on 8 vCPUs (AMD EPYC, Intel Xeon).", "RPBE stresses of the perfect crystal, for its lattice, in the DFT code (4 atoms): 5 s on 16 vCPUs (AMD EPYC).", "RPBE single point, with a search for lower electronic states, in the DFT code, 4 runs (108 to 120 atoms): 92 to 366 s each on 8 vCPUs (AMD EPYC, Intel Xeon).", "r²SCAN single point, with a search for lower electronic states, in the DFT code, 2 runs (120 atoms): 1,505 to 1,849 s each on 16 vCPUs (AMD EPYC, Intel Xeon).", "r²SCAN single point, with a search for lower electronic states, in the DFT code, 2 runs (120 atoms): 79 to 89 s each on one H100.", "PBEsol single point, with a search for lower electronic states, in the DFT code, 2 runs (120 atoms): 40 to 58 s each on one H100.", "PBEsol single point, with a search for lower electronic states, in the DFT code (120 atoms): 39 s on one H200.", "RPBE single point, with a search for lower electronic states, in the DFT code, 2 runs (120 atoms): 41 to 60 s each on one H100.", "RPBE single point, with a search for lower electronic states, in the DFT code (120 atoms): 40 s on one H200."]}